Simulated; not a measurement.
{"formula": "GdDyH2Br4", "space_group": "P-6m2", "property": "magnetic ground state among collinear orders", "method": {"name": "r²SCAN+rVV10", "program": "our DFT code", "known_error": "On compounds whose moments are Gd's in our tests, it told rightly whether a magnet has a net moment or is an antiferromagnet in 74 of 88, and gave a net moment to 14 of the 68 antiferromagnets. Its competing phases and elements may have used any of our builds. Put on one zero, their energies agreed within 0.13 meV per atom in nine of ten, but about one magnetic run in fifty ended in another state."}, "notes": ["The moments are spins alone, and a site's is that within a sphere whose radius is about 0.4 of its atom's shortest bond.", "Dy is calculated as trivalent, with its 4f electrons held in the core, so their moment and levels are left out. Its PAW file is pslibrary's, regenerated with an added f projector that was set by agreement with VASP.", "The gap in r²SCAN+rVV10 is usually too narrow, but the 4f levels that are left out, above all Pr's and Tb's, can really lie inside a wide gap, and make the real one narrower still.", "The nearest spins form triangles, whose three spins can't all be opposed. So a non-collinear order, which this search leaves out, may be lower."], "caution": "Some of these results are doubtful; see the notes after them.", "structure": {"cell": {"a": 3.832, "c": 13.975}, "sites": [["Gd", "1a", 0, 0, 0], ["Dy", "1b", 0, 0, 0.5], ["H", "1c", "1/3", "2/3", 0], ["H", "1f", "2/3", "1/3", 0.5], ["Br", "2h", "1/3", "2/3", 0.3644], ["Br", "2i", "2/3", "1/3", 0.138]], "relaxed_in": "r²SCAN+rVV10", "starting_structure": "a calculated one from the Open Quantum Materials Database"}, "values": {"magnetic_order_without_the_4f_moments_of_Dy": "antiferromagnetic", "kind_of_order_is_decided_in_this_method": true, "net_moment_without_the_4f_moments_of_Dy_μB_per_formula_unit": 0.0, "site_moments_without_the_4f_moments_of_Dy_μB": {"Gd": [6.85, -6.85]}, "list_of_orders": [{"order": "the ground state's order (spins opposed in 2/3 of the Gd–Gd pairs at 3.83 Å, 1/3 at 6.64 Å and all at 13.97 Å)", "energy_meV_per_magnetic_atom": -3.1}, {"order": "spins opposed in 2/3 of the Gd–Gd pairs at 3.83 Å, 2/3 at 6.64 Å and none at 13.97 Å", "energy_meV_per_magnetic_atom": -3.1}, {"order": "spins opposed in 2/3 of the Gd–Gd pairs at 3.83 Å, 2/3 at 6.64 Å and all at 13.97 Å", "energy_meV_per_magnetic_atom": -3.1}, {"order": "spins opposed in none of the Gd–Gd pairs at 3.83 Å, none at 6.64 Å and all at 13.97 Å", "energy_meV_per_magnetic_atom": 0.0}, {"order": "parallel spins", "energy_meV_per_magnetic_atom": 0}]}, "ground_state": {"method": "r²SCAN+rVV10", "program": "our DFT code", "energy_above_hull_meV_per_atom": 1}, "notes_on_the_results": {"notes": ["By their coarse meshes of k-points, the list's energies can be several meV off.", "Spins are opposed in 2/3 of the Gd–Gd pairs at 3.83 Å.", "This is the lowest state found from five collinear starts. The list's distances and energies, per Gd, are from rougher runs with fewer k-points, on the structure relaxed from parallel spins. With the full k-points, and relaxed only where that promised a gain, this state lies 3.1 meV per Gd below parallel spins. Relaxing this order promised next to no gain, so its structure is the one to which the parallel start relaxed."]}}